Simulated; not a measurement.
{"formula": "YZnSi", "space_group": "I4_1md", "property": "orbital make-up of the electronic states", "method": {"name": "r²SCAN, with Löwdin's projections of the states", "program": "our DFT code", "known_error": "In our tests on 61 crystals, our DFT code and VASP agreed within 0.05 eV on a centre and 1 point on a share nine times in ten, but another choice of orbitals often changes a share by 10 to 60% of itself, and typically moves a centre by 0.1 eV, or by 0.3 for an early metal's d and 0.7 for a metal's p."}, "notes": ["Our DFT code projects the states on free atoms' orbitals, made orthogonal by Löwdin's method, and our own script averages over energy, so counts and shares are approximate.", "A shell's centre is the mean energy of the middle 80% of its filled states, over all its element's atoms, and its marks are the means around their 10% and 90% points. Its count includes its share of the bonds, so a formally empty shell has one too.", "In our tests against measurement (in arXiv:1505.05245 and arXiv:2007.11150), r²SCAN put the d states of Zn and Cd 1.6 to 3.2 eV too high.", "Energies are from the Fermi level, and states are counted down to −17 eV. A shell may have gaps between its marks, so its centre is a mean and needn't be a level. Weight in a distant band can pull a mark far out, and the centre too.", "Densities of states are of both spins, and are converged to about 5%, except beside narrow peaks and in dips. Those at the Fermi level are averaged over about 0.1 eV, so beside a steep edge they take in its tail.", "The rest of the states lies in shells that aren't named, such as most elements' outer s, or in no orbital, as between the atoms. Most metals' empty p shells aren't projected on, so their neighbours' counts and shares take in part of that weight.", "The d shell of Y is wide enough to take in part of the neighbours' states, so its weight in the filled states and at the Fermi level can be too high."], "caution": "The crystal's structure or ground state is in some doubt; see the notes after the results.", "structure": {"cell": {"a": 4.07, "c": 14.209}, "sites": [["Y", "4a", 0, 0, 0], ["Zn", "4a", 0, 0, 0.4173], ["Si", "4a", 0, 0, 0.583]], "relaxed_in": "r²SCAN", "starting_structure": "a calculated one from the Alexandria database"}, "values": {"filled_shells": {"Y 4d": {"electrons_per_atom": 2.3, "centre_eV": -2.16, "lower_mark_eV": -7.2, "upper_mark_eV": -0.3}, "Zn 3d": {"electrons_per_atom": 9.9, "centre_eV": -7.69, "lower_mark_eV": -8.1, "upper_mark_eV": -7.3}, "Si 3p": {"electrons_per_atom": 3.6, "centre_eV": -2.71, "lower_mark_eV": -6.0, "upper_mark_eV": -0.9}}, "states_at_the_fermi_level_per_eV_per_atom": 0.38, "mean_states_per_eV_per_atom_in_ranges_from_the_fermi_level": {"−1.5 to 0 eV": 0.48, "−0.3 to 0 eV": 0.43, "0 to 0.3 eV": 0.36, "0 to 1.5 eV": 0.23}, "shares_at_the_fermi_level_percent": {"Y 4d": 69, "Si 3p": 13, "Zn 3d": 1, "the rest": 17}, "states_at_the_fermi_level_per_eV_per_atom_of_its_element": {"Y 4d": 0.78, "Zn 3d": 0.016, "Si 3p": 0.15}}, "ground_state": {"method": "r²SCAN", "program": "our DFT code", "energy_above_hull_meV_per_atom": 14, "magnetic_order": "none"}, "notes_on_the_results": {"notes": ["Within 1.5 eV of the Fermi level the density of states, per eV and atom and averaged over about 0.1 eV, is highest (0.65) at −0.70 eV. Within 1.5 eV of the Fermi level it is lowest (0.025) at +1.35 eV.", "The remaining notes are on the crystal's structure and ground state.", "The crystal lies 14 meV per atom above another structure of this formula, one built by analogy with a form of YZnGe, in space group P6_3/mmc."]}, "run_times": {"this_property": ["Our DFT code, r²SCAN single point with density of states (6 atoms, 9×9×9 k-mesh, 17×17×17 k-mesh for the density of states): 37 s on 16 vCPUs (Intel Xeon)."]}}